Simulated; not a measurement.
{"formula": "AgRhS2", "space_group": "R3m", "property": "spontaneous polarisation and its reversal", "method": {"name": "r²SCAN, by the Berry phase along a path from a relaxed non-polar structure, at 0 K", "program": "The DFT code, with our own scripts for that structure, the path, the branch and the barrier", "known_error": "In our tests on 22 ferroelectric phases, the polarisation at 0 K was typically 28% from the one measured at finite temperature and usually too high, by half or more in all five with barriers under 5 meV per atom. At worst it was 6.6 times the measured one in SrBi₂Ta₂O₉ and 3.5 times in Sn₂P₂S₆, or 1.9 and 2.3 times other published values, which we took up only after seeing those misses. No measurement tests the barrier or the field."}, "notes": ["The polarisation is the change from the reference, a non-polar structure halfway to the reversed crystal, on the one branch that the Berry phase follows over 6 points of a path from there to the crystal, which are interpolated and not relaxed. It is the charge that this route carries, and one that moves other atoms, or turns whole molecules, can give another size or the opposite sign.", "The reference was relaxed with its symmetry held, and is given with its own axes, origin and order of sites.", "The ideal field comes from the path's steepest slope of the energy against the polarisation, with the whole crystal turning over at once. Real crystals switch at far lower fields, by moving the walls between domains, if they don't break down first.", "References were sought only in the crystal's primitive cell. An antipolar order that needs a larger cell wasn't tried, and could lie far lower, even below the crystal.", "The remaining notes are on the crystal's structure and ground state.", "r²SCAN puts Cu's and Ag's filled d levels too high, so such a compound's gap is typically 0.6 to 1.1 eV too narrow, and can close."], "caution": "Some of these results are doubtful; see the notes after them.", "structure": {"cell": {"a": 3.545, "c": 20.016}, "sites": [["Ag", "3a", 0, 0, 0], ["Rh", "3a", 0, 0, 0.1541], ["S", "3a", 0, 0, 0.4235], ["S", "3a", 0, 0, 0.8793]], "relaxed_in": "r²SCAN", "starting_structure": "a calculated one from the Alexandria database"}, "values": {"spontaneous_polarisation_μC_per_cm2": 13.2, "switching_barrier_upper_bound_meV_per_atom": 63.1, "polar_well_depth_upper_bound_meV_per_atom": -38.1, "ideal_switching_field_upper_bound_MV_per_cm": 137, "its_components_along_the_axes_μC_per_cm2": {"c": 13.2}, "quanta_between_branches_μC_per_cm2": {"c": 442}, "shifts_along_the_polarisation_Å": {"Ag": 0.31, "Rh": 0.05, "S1": -0.1, "S2": 0.1}, "reference_band_gap_eV": 0.91, "reference_energy_above_the_crystal_meV_per_atom": -38.1, "reference_structure": {"space_group": "R-3m", "cell": {"a": 3.534, "c": 21.439}, "sites": [["Ag", "3a", 0, 0, 0], ["Rh", "3b", 0, 0, 0.5], ["S", "6c", 0, 0, 0.1107]]}}, "ground_state": {"method": "r²SCAN", "program": "dft", "energy_above_hull_meV_per_atom": 38, "magnetic_order": "none"}, "notes_on_the_results": {"notes": ["Those differ slightly, which adds to the error of any difference between the runs, and can by itself fail a check.", "The shifts of the crystal's sites run from the reference to the crystal, and are measured from the mean of the S atoms. The largest shift in any direction is 1.07 Å, of Ag.", "Barrier to reversal: at most 63.1 meV per atom, which is the rise out of the reference, since that lies lower. The crystal needs only 25.0 meV per atom, or less, to fall into it, over a hump at 35% of the way. The points between the two are interpolated and not relaxed, and another route could be easier.", "The path has a gap at every point that was calculated.", "The reference lies below the crystal, so the crystal is at best metastable.", "The remaining notes are on the crystal's structure and ground state.", "The crystal lies 38 meV per atom above another structure of this formula, one from OQMD in space group P2_1/m."]}, "run_times": {"this_property": ["r²SCAN relaxation, 2 runs (4 atoms): 23 s (240 k-points, 5 steps) and 29 s (256 k-points, 8 steps) on 4 vCPUs (Intel Xeon).", "r²SCAN relaxation (4 atoms, 540 k-points, 4 steps): 17 s on 16 vCPUs (Intel Xeon).", "r²SCAN single point with band energies, 4 runs (4 atoms, 144 k-points): from 9 s (bands at 82 k-points) to 13 s (bands at 221 k-points) on 4 vCPUs (Intel Xeon), summing to 42 s.", "r²SCAN single point with Berry-phase polarisation (4 atoms, 12×12×12 k-mesh): 1.9 min on 4 vCPUs (Intel Xeon).", "r²SCAN single point with Berry-phase polarisation, 5 runs (4 atoms, 12×12×12 k-mesh): 22 to 75 s each on 4 vCPUs (Intel Xeon), summing to 4.4 min.", "Together these used 36 vCPU-minutes."]}}